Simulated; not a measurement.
{"formula": "Ti3PdC", "space_group": "Imma", "property": "optical response and colour of a metal", "method": {"name": "r²SCAN", "program": "dft", "known_error": "In our tests on 21 metals, its reflectance near 633 nm missed the measured one by 4 percentage points in the median, but by 19 to 28 in copper, TiN and AuAl₂, and in an earlier test by 38 in VN."}, "notes": ["The spectrum is that of independent particles, without local fields or spin–orbit coupling. The free electrons' damping isn't calculated, but taken as 0.1 eV. The transitions between bands are smeared by 0.1 eV, and their lifetimes, which would smooth peaks and dips, are left out.", "A reflectance is a flat surface's at normal incidence, and the colour is that of its mirror reflection in daylight. They and ε are means over polarisations. The film is free-standing and has that mean ε, and the sunlight is AM1.5G. The sphere is far smaller than the wavelength, and a value for a range is a mean over photon energy. The dip is the lowest clear local minimum from 390 to 750 nm, and its place is only rough.", "The lowest plasmon is taken as the first energy at which ε₁ rises through zero with an ε₂ under 2, or under 5 if that zero is sharp. The strongest peak of energy loss can lie far higher. Over 8 eV ε₁ often grazes zero, so the plasmon can be many eV wide, and another zero could have counted. Its energy hasn't been tested against measurement."], "values": {"unscreened_plasma_energy_of_free_electrons_eV": 2.72, "least_unscreened_plasma_energy_over_polarisations_eV": 2.48, "polarisation_of_plasmon_and_onset": "along c", "lowest_plasmon_eV": 13.44, "interband_onset_eV": null, "reflectance_percent": {"450 nm": 48, "550 nm": 44, "633 nm": 49, "650 nm": 48}, "permittivity_at_633_nm": {"ε1": 5.6, "ε2": 19}, "dip_in_reflectance": {"wavelength_nm": 540, "reflectance_percent": 44}, "interband_ε2": {"0.5 eV": 40, "0.75 eV": 35, "1 eV": 34, "1.25 eV": 28, "1.5 eV": 18, "2 eV": 18, "3 eV": 17, "5 eV": 10}, "colour_CIELAB": {"L*": 74, "a*": 4, "b*": -2, "C*": 4}, "sunlight_absorbed_by_an_opaque_piece_percent": 48, "daylight_through_a_10_nm_film_percent": 27, "width_of_hyperbolic_range_eV": 0.0, "absorption_of_a_small_sphere_in_water_um2_per_um3": {"400 to 700 nm": 13, "700 to 1350 nm": 5.4}, "mean_interband_ε2_from_800_to_2500_nm": 31}, "structure": {"cell": {"a": 5.925, "b": 8.234, "c": 5.827}, "sites": [["Ti", "4e", 0, 0.25, 0.0814], ["Ti", "8g", 0.25, 0.5427, 0.25], ["Pd", "4e", 0, 0.25, 0.5079], ["C", "4a", 0, 0, 0]], "relaxed_in": "r²SCAN", "starting_structure": "a calculated one from the Open Quantum Materials Database"}, "ground_state": {"method": "r²SCAN", "program": "dft", "energy_above_hull_meV_per_atom": 0, "magnetic_order": "none"}, "notes_on_the_results": {"notes": ["The free electrons' plasma energy is 2.72 eV (2.5 along a, 2.8 along b and 2.8 along c). The plasmon is given for light polarised along c, where the crystal conducts best. That polarisation's ε₁ first rises through zero at 0.43 eV, but with an ε₂ of 56 that is too damped to count as a plasmon. The lowest zero that is sharp, or has little loss, is the plasmon at 13.44 eV.", "For light polarised along c, the ε₂ of the transitions between bands is already over 1 at 0.3 eV, the lowest energy that is looked at, so no onset is given. A clear window, in which it stays under 1 just above the plasmon, is looked for only where the plasmon lies under 5 eV.", "At 633 nm, depending on the polarisation, it reflects 48% along a, 48% along b and 50% along c, a contrast of 2 points.", "The absorption of a small sphere of it in water has no strong, clear peak between 0.5 and 5 eV, but rises to 48 μm² per μm³ by 5 eV. The sphere's plasmon needs ε₁ near −3.5 and a small ε₂.", "From 4.59 eV to 5.47 eV, ε₁ is negative for one polarisation and positive for another, and that is the widest of several such stretches. But to count as hyperbolic it has to be larger in size than ε₂ in both, and no such range is 0.05 eV wide. Within that stretch it comes nearest at 5.16 eV, where ε is 0.23 + 9.1i along a, 1.0 + 9.9i along b and −1.9 + 11i along c."]}, "run_times": {"this_property": ["r²SCAN single point with independent-particle optics (10 atoms, 432 k-points, 144 bands, k·p interpolation between the k-points): 2.1 min on 4 vCPUs (Intel Xeon)."]}}